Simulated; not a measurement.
{"material": "Fm-3m TiN(100) on P4/mmm TiAl(110)", "family": "joints between two conductors", "design": {"substrate": "TiAl", "film": "TiN", "fit": 1}, "method": "One abrupt interface between two stoichiometric slabs in vacuum, at 0 K, with the film strained to the substrate. Indices are on the axes of each space group's standard setting. Each crystal was relaxed beforehand in r²SCAN+rVV10 in VASP. The learned potential PET-MAD ranked its faces and endings, and with D3 chose the arrangement, and but for magnetic metals and some other magnets set the film's thinning and inner displacements and each slab's far face, which DFT holds as they are. r²SCAN+rVV10 in our DFT code (PAW, 480 eV, dipole correction) relaxed up to 6 Å on each side of the interface, and the same atoms of each slab alone, for up to three pairs of endings. The values are those of the pair with the highest work of separation less the cost of its two cuts, which is the potential's less what the bare slabs gain in DFT.", "check_against_measurements": {"summary": "The works were compared with published values for 30 pairs. The 6 pairs of solid elements, whose values rest on estimated surface energies, were 0.27 J/m² off (root mean square), but the 24 of a metal on a carbide, nitride or boride, mostly measured as liquid drops and then raised by 28% (the median by which the solid metals' calculated surface energies exceed their liquids' measured surface tensions), were 1.3 J/m² too high on average, and their differences hardly beat predicting none (1.15 against 1.26 J/m²). The work functions of 41 faces, nearly all of elements, were 0.31 eV off, and 0.11 eV too low on average. Works between other compounds, and the distance, are unchecked. About a fifth of the library was added after this comparison: most of its magnets, ordered alloys and semimetals, every crystal of over 24 atoms, and those with Pr, Nd or a noble gas.", "properties": {"work of separation": {"bar": "missed, with an error in a change of 1.18 J/m², against a bar of 0.45 and 1.44 for predicting no change", "least_change_taken_as_resolved": "1.45 J/m²"}, "contact potential": {"bar": "missed, with an error in a change of 0.41 eV, against a bar of 0.30 and 0.82 for predicting no change", "least_change_taken_as_resolved": "0.45 eV"}}}, "warnings": ["Nothing tests how far the two crystals would react in time, or whether this interface could be grown. Other faces, endings or oxygen contents can give very different values."], "substrate": {"formula": "TiAl", "space_group": "P4/mmm", "lattice_lengths_A": [2.806, 2.806, 4.061], "face": "(110)", "cells_in_the_ending": 1, "outer_planes_before_relaxing": "TiAl, TiAl at 2.0 Å", "on_the_relaxed_bare_face": "each element's outermost atom lies at a depth of 0.0 Å for Al and 0.0 Å for Ti", "bare_work_function_eV": 4.2}, "film": {"formula": "TiN", "space_group": "Fm-3m", "lattice_lengths_A": [4.233, 4.233, 4.233], "face": "(100)", "cells_in_the_ending": 1, "outer_planes_before_relaxing": "TiN, TiN at 2.1 Å", "on_the_relaxed_bare_face": "each element's outermost atom lies at a depth of 0.0 Å for N and 0.2 Å for Ti", "note": "The lattice lengths are the unstrained crystal's, and the bare levels the strained film's.", "bare_work_function_eV": 2.83}, "fit": "9 cells of TiN(100) on 5 of TiAl(110), with [01-1] along [2-21], in 80.6 Å² and 168 atoms; the film is strained by +1.1% and −1.2% in the plane and +0.2% along its normal", "values": {"work_of_separation_J_per_m2": 2.0, "shortest_distance_across_A": 2.09, "contact_potential_eV": -1.38}, "standard_errors": {}, "definitions": {"work_of_separation_J_per_m2": "The energy to part the interface into two relaxed slabs, with the film still strained.", "shortest_distance_across_A": "The shortest distance between an atom of the substrate and one of the film.", "contact_potential_eV": "The film's work function less the substrate's, on the bare faces that join."}, "search": ["the learned potential PET-MAD, with D3's dispersion, relaxed 32 placings, and has a work of separation of 2.27 J/m² for this one", "TiAl ends, before relaxing and in one cell of its face, in TiAl, TiAl at 2.0 Å", "TiN ends, before relaxing and in one cell of its face, in TiN, TiN at 2.1 Å", "TiAl's (110) is (100) on the fcc-like axes that are often used for it"], "other_endings": [], "bonding": "shortest distance across 2.09 Å (N–Al, the film's atom first); contacts within 1.17 times their covalent radii and 0.7 Å of both atoms' shortest: N–Al 5.0 per nm² at 2.09–2.18 Å, N–Ti 6.2 per nm² at 2.11–2.15 Å, Ti–Al 6.2 per nm² at 2.69–2.88 Å, Ti–Ti 5.0 per nm² at 2.69–2.72 Å", "structure": {"cell_A": [[-7.937, 4.061, 0.0], [-3.969, -8.123, 0.0], [0.0, 0.0, 35.84]], "symbols": "Ti Al Ti Al Ti Al Ti Al Ti Al Ti Al Ti Al Ti Al Ti Al Ti Al Ti Al Ti Al Ti Al Ti Al Ti Al Ti Al Ti Al Ti Al Ti Al Ti Al Ti Al Ti Al Ti Al Ti Al Ti Al Ti Al Ti Al Ti Al Ti Al Ti Al Ti N Ti N Ti N Ti N Ti N Ti N Ti N Ti N Ti N Ti N Ti N Ti N Ti N Ti N Ti N Ti N Ti N Ti N Ti N Ti N Ti N Ti N Ti N Ti N Ti N Ti N Ti N Ti N Ti N Ti N Ti N Ti N Ti N Ti N Ti N Ti N Ti N Ti N Ti N Ti N Ti N Ti N Ti N Ti N Ti N Ti N Ti N Ti N Ti N Ti N Ti N Ti N Ti N Ti N", "substrate_atoms": 60, "positions_from_the_learned_potential_A": [[-5.96, -4.06, 6.54], [-3.97, -2.03, 6.54], [-7.94, -4.06, 8.51], [-5.95, -2.03, 8.48], [-5.95, -4.06, 10.48], [-7.94, -2.03, 10.48], [-7.94, -4.11, 12.42], [-5.93, -2.06, 12.48], [-5.96, -4.06, 14.52], [-7.92, -2.17, 14.29], [-8.69, -4.14, 16.58], [-5.51, -2.46, 16.71], [-5.96, -0.0, 6.54], [-3.97, 2.03, 6.54], [-7.94, -0.0, 8.51], [-5.95, 2.03, 8.48], [-5.95, -0.0, 10.48], [-7.94, 2.03, 10.48], [-7.91, -0.01, 12.41], [-5.95, 2.0, 12.44], [-6.0, -0.06, 14.5], [-7.93, 2.04, 14.37], [-7.78, -0.88, 16.61], [-6.43, 1.63, 16.66], [-1.99, -4.06, 6.54], [-7.94, 2.03, 6.54], [-3.97, -4.06, 8.51], [-1.98, -2.03, 8.48], [-1.98, -4.06, 10.48], [-3.97, -2.03, 10.48], [-3.96, -4.02, 12.43], [-1.99, -2.0, 12.44], [-9.75, 0.07, 14.33], [-3.88, -2.05, 14.5], [-3.22, -3.99, 16.57], [-1.51, -1.65, 16.66], [-1.99, -0.0, 6.54], [-3.97, -6.09, 6.54], [-3.97, -0.0, 8.51], [-5.95, -6.09, 8.48], [-1.98, -0.0, 10.48], [-3.97, 2.03, 10.48], [-3.97, -0.0, 12.5], [-5.98, -6.07, 12.48], [-1.93, 0.06, 14.49], [-4.06, 2.05, 14.5], [-3.96, -0.0, 16.51], [-6.39, -5.67, 16.71], [-9.93, -4.06, 6.54], [-7.94, -2.03, 6.54], [-7.94, 4.06, 8.51], [-9.92, -2.03, 8.48], [-9.92, -4.06, 10.48], [-3.97, -6.09, 10.48], [-3.99, -8.11, 12.41], [-9.92, -2.03, 12.44], [-10.08, -4.13, 14.32], [-3.99, -5.95, 14.3], [-4.11, -7.27, 16.6], [-9.92, -2.03, 15.9], [-9.25, -4.07, 29.11], [-4.62, 2.02, 29.3], [-4.63, 2.02, 27.11], [-9.25, -4.07, 27.13], [-9.26, -4.07, 25.03], [-4.62, 2.02, 25.0], [-4.62, 2.03, 22.91], [-9.25, -4.07, 22.9], [-9.24, -4.06, 20.76], [-4.62, 2.03, 20.8], [-4.57, 2.03, 18.72], [-9.19, -4.06, 18.65], [-3.96, -6.78, 29.11], [-7.27, 3.38, 29.3], [-7.27, 3.38, 27.11], [-3.96, -6.78, 27.13], [-3.96, -6.77, 25.03], [-7.27, 3.38, 25.0], [-7.27, 3.38, 22.9], [-3.96, -6.78, 22.9], [-3.95, -6.8, 20.75], [-7.26, 3.37, 20.8], [-7.22, 3.33, 18.74], [-3.96, -6.86, 18.66], [-6.61, -5.42, 29.11], [-1.98, 0.67, 29.3], [-1.98, 0.67, 27.11], [-6.61, -5.42, 27.13], [-6.61, -5.42, 25.03], [-1.98, 0.67, 25.0], [-1.98, 0.67, 22.91], [-6.61, -5.43, 22.92], [-6.6, -5.42, 20.8], [-1.98, 0.66, 20.8], [-1.99, 0.61, 18.74], [-6.58, -5.42, 18.71], [-7.93, -1.36, 29.11], [-7.27, -3.39, 29.3], [-7.27, -3.39, 27.11], [-7.93, -1.36, 27.13], [-7.93, -1.36, 25.03], [-7.27, -3.39, 25.0], [-7.27, -3.39, 22.91], [-7.93, -1.36, 22.9], [-7.95, -1.34, 20.75], [-7.27, -3.38, 20.81], [-7.24, -3.34, 18.76], [-7.94, -1.28, 18.67], [-2.64, -4.07, 29.11], [-9.91, -2.04, 29.3], [-9.92, -2.04, 27.11], [-2.64, -4.07, 27.13], [-2.64, -4.07, 25.03], [-9.91, -2.04, 25.0], [-9.92, -2.03, 22.91], [-2.64, -4.07, 22.9], [-2.66, -4.08, 20.76], [-9.92, -2.04, 20.75], [-9.92, -2.04, 18.58], [-2.7, -4.07, 18.65], [-5.29, -2.72, 29.11], [-4.62, -4.74, 29.3], [-4.63, -4.75, 27.11], [-5.28, -2.72, 27.13], [-5.29, -2.71, 25.03], [-4.62, -4.75, 25.0], [-4.63, -4.75, 22.9], [-5.29, -2.71, 22.91], [-5.29, -2.72, 20.8], [-4.62, -4.76, 20.81], [-4.65, -4.8, 18.76], [-5.31, -2.72, 18.71], [-6.61, 1.35, 29.11], [-5.95, -0.68, 29.3], [-5.95, -0.68, 27.11], [-6.61, 1.35, 27.13], [-6.61, 1.35, 25.03], [-5.95, -0.68, 25.0], [-5.95, -0.68, 22.91], [-6.61, 1.35, 22.91], [-6.61, 1.36, 20.78], [-5.95, -0.68, 20.8], [-5.94, -0.62, 18.74], [-6.59, 1.37, 18.68], [-1.32, -1.36, 29.11], [-8.59, 0.67, 29.3], [-8.59, 0.67, 27.11], [-1.32, -1.36, 27.13], [-1.32, -1.36, 25.03], [-8.59, 0.67, 25.0], [-8.6, 0.67, 22.9], [-1.32, -1.36, 22.91], [-1.32, -1.38, 20.79], [-8.6, 0.67, 20.8], [-8.64, 0.72, 18.74], [-1.34, -1.39, 18.68], [-3.96, -0.01, 29.11], [-3.3, -2.04, 29.3], [-3.3, -2.04, 27.11], [-3.96, -0.01, 27.13], [-3.96, -0.01, 25.03], [-3.3, -2.04, 25.0], [-3.3, -2.04, 22.91], [-3.96, -0.01, 22.9], [-3.97, -0.01, 20.77], [-3.31, -2.04, 20.8], [-3.36, -2.04, 18.72], [-3.96, -0.01, 18.65]], "relaxed_positions_A": [[-5.96, -4.06, 6.54], [-3.97, -2.03, 6.54], [-7.94, -4.06, 8.51], [-5.95, -2.03, 8.48], [-5.95, -4.06, 10.48], [-7.94, -2.03, 10.48], [-7.94, -4.1, 12.43], [-5.93, -2.06, 12.48], [-5.95, -4.06, 14.48], [-7.92, -2.13, 14.34], [-8.56, -4.12, 16.59], [-5.66, -2.39, 16.61], [-5.96, -0.0, 6.54], [-3.97, 2.03, 6.54], [-7.94, -0.0, 8.51], [-5.95, 2.03, 8.48], [-5.95, -0.0, 10.48], [-7.94, 2.03, 10.48], [-7.91, -0.02, 12.4], [-5.95, 2.0, 12.46], [-6.0, -0.06, 14.5], [-7.94, 2.03, 14.38], [-7.84, -0.67, 16.61], [-6.31, 1.79, 16.54], [-1.99, -4.06, 6.54], [-7.94, 2.03, 6.54], [-3.97, -4.06, 8.51], [-1.98, -2.03, 8.48], [-1.98, -4.06, 10.48], [-3.97, -2.03, 10.48], [-3.96, -4.03, 12.44], [-1.99, -2.0, 12.46], [-9.79, 0.06, 14.36], [-3.89, -2.06, 14.51], [-3.34, -4.01, 16.59], [-1.63, -1.8, 16.54], [-1.99, -0.0, 6.54], [-3.97, -6.09, 6.54], [-3.97, -0.0, 8.51], [-5.95, -6.09, 8.48], [-1.98, -0.0, 10.48], [-3.97, 2.03, 10.48], [-3.97, -0.0, 12.49], [-5.98, -6.07, 12.49], [-1.94, 0.06, 14.5], [-4.04, 2.05, 14.51], [-3.97, -0.0, 16.51], [-6.24, -5.74, 16.61], [-9.93, -4.06, 6.54], [-7.94, -2.03, 6.54], [-7.94, 4.06, 8.51], [-9.92, -2.03, 8.48], [-9.92, -4.06, 10.48], [-3.97, -6.09, 10.48], [-3.99, -8.11, 12.4], [-9.92, -2.03, 12.46], [-10.05, -4.13, 14.36], [-3.99, -5.99, 14.35], [-4.06, -7.46, 16.61], [-9.92, -2.03, 15.95], [-9.26, -4.07, 29.12], [-4.63, 2.03, 29.3], [-4.63, 2.02, 27.12], [-9.26, -4.07, 27.14], [-9.26, -4.07, 25.04], [-4.63, 2.02, 25.01], [-4.62, 2.03, 22.91], [-9.25, -4.06, 22.92], [-9.23, -4.04, 20.78], [-4.62, 2.03, 20.82], [-4.59, 2.0, 18.79], [-9.18, -4.07, 18.65], [-3.97, -6.78, 29.12], [-7.27, 3.38, 29.3], [-7.27, 3.38, 27.12], [-3.96, -6.78, 27.14], [-3.97, -6.77, 25.04], [-7.27, 3.38, 25.01], [-7.27, 3.38, 22.91], [-3.96, -6.78, 22.92], [-3.94, -6.81, 20.78], [-7.26, 3.38, 20.82], [-7.21, 3.33, 18.79], [-3.96, -6.88, 18.67], [-6.61, -5.42, 29.12], [-1.98, 0.67, 29.3], [-1.98, 0.67, 27.12], [-6.61, -5.42, 27.14], [-6.61, -5.42, 25.04], [-1.98, 0.67, 25.01], [-1.98, 0.67, 22.91], [-6.61, -5.42, 22.93], [-6.61, -5.41, 20.83], [-1.98, 0.66, 20.81], [-1.99, 0.62, 18.79], [-6.59, -5.41, 18.65], [-7.93, -1.36, 29.12], [-7.27, -3.39, 29.3], [-7.27, -3.39, 27.12], [-7.93, -1.36, 27.14], [-7.93, -1.36, 25.04], [-7.27, -3.39, 25.01], [-7.27, -3.39, 22.91], [-7.94, -1.35, 22.92], [-7.96, -1.32, 20.78], [-7.27, -3.37, 20.81], [-7.25, -3.29, 18.79], [-7.94, -1.25, 18.67], [-2.64, -4.07, 29.12], [-9.92, -2.04, 29.3], [-9.92, -2.04, 27.12], [-2.64, -4.07, 27.14], [-2.64, -4.07, 25.04], [-9.92, -2.04, 25.01], [-9.92, -2.04, 22.93], [-2.65, -4.07, 22.92], [-2.67, -4.09, 20.78], [-9.92, -2.04, 20.79], [-9.92, -2.04, 18.64], [-2.72, -4.06, 18.65], [-5.29, -2.71, 29.12], [-4.63, -4.74, 29.3], [-4.63, -4.74, 27.12], [-5.29, -2.71, 27.14], [-5.29, -2.71, 25.04], [-4.63, -4.74, 25.01], [-4.63, -4.75, 22.91], [-5.29, -2.71, 22.93], [-5.29, -2.73, 20.83], [-4.63, -4.76, 20.81], [-4.65, -4.85, 18.79], [-5.31, -2.72, 18.65], [-6.61, 1.35, 29.12], [-5.95, -0.68, 29.3], [-5.95, -0.68, 27.12], [-6.61, 1.35, 27.14], [-6.61, 1.35, 25.04], [-5.95, -0.68, 25.01], [-5.95, -0.68, 22.91], [-6.61, 1.35, 22.93], [-6.61, 1.36, 20.84], [-5.95, -0.67, 20.81], [-5.94, -0.62, 18.79], [-6.61, 1.38, 18.66], [-1.32, -1.36, 29.12], [-8.59, 0.67, 29.3], [-8.6, 0.67, 27.12], [-1.32, -1.36, 27.14], [-1.32, -1.36, 25.04], [-8.59, 0.67, 25.01], [-8.6, 0.67, 22.91], [-1.32, -1.36, 22.93], [-1.32, -1.37, 20.84], [-8.61, 0.67, 20.82], [-8.66, 0.73, 18.79], [-1.33, -1.38, 18.66], [-3.97, -0.01, 29.12], [-3.3, -2.04, 29.3], [-3.31, -2.04, 27.12], [-3.96, -0.01, 27.14], [-3.97, -0.0, 25.04], [-3.3, -2.04, 25.01], [-3.31, -2.04, 22.91], [-3.97, -0.0, 22.93], [-3.97, -0.0, 20.8], [-3.31, -2.04, 20.82], [-3.35, -2.01, 18.79], [-3.97, -0.0, 18.62]], "largest_force_eV_per_A": 0.073}, "run_times": ["structure search with the learned potential PET-MAD and D3 (168 atoms): 325 s on 16 vCPUs (AMD EPYC).", "r²SCAN+rVV10 relaxation of a slab in our DFT code, 3 runs (60 to 168 atoms): 72 to 566 s each on 16 vCPUs (Intel Xeon).", "r²SCAN+rVV10 single point of a slab in our DFT code, 3 runs (60 to 168 atoms): 86 to 492 s each on 16 vCPUs (Intel Xeon)."]}